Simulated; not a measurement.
{"formula": "CoMnTe2", "space_group": "P-4m2", "property": "altermagnetism and spin splitting", "method": {"name": "r²SCAN+rVV10", "program": "dft", "known_error": "Its classing of a given order agreed with a second analysis for all 137 antiferromagnets in our tests, so it is as sure as the calculated order and structure."}, "notes": ["The values leave out spin–orbit coupling.", "The remaining notes are on the crystal's structure and ground state.", "r²SCAN+rVV10 can give a metal moments that are too large, or that the real one lacks, and can choose the wrong order.", "r²SCAN puts the magnetic metals Cr, Fe and Co too low in energy beside many of their compounds, so this crystal's energy above the hull may be too high."], "caution": "The crystal's structure or ground state is in some doubt; see the notes after the results.", "values": {"is_altermagnet": false, "largest_spin_moment_within_a_sphere_μB": 3.87}, "structure": {"cell": {"a": 4.018, "c": 6.288}, "sites": [["Co", "1a", 0, 0, 0], ["Mn", "1b", 0.5, 0.5, 0], ["Te", "2g", 0, 0.5, 0.2718]], "relaxed_in": "r²SCAN+rVV10", "starting_structure": "a calculated one from the Alexandria database"}, "ground_state": {"method": "r²SCAN+rVV10", "program": "dft", "energy_above_hull_meV_per_atom": 117, "magnetic_order": "antiferromagnetic"}, "notes_on_the_results": {"notes": ["In the calculated order, spins are opposed in half of the Co–Mn pairs at 2.84 Å and in half of the Co–Co pairs at 4.02 Å. The real crystal's pattern can be another.", "It isn't an altermagnet, since a translation takes one spin's atoms to the other's, which makes the two spins' bands the same at every k-point. None of the orders that were searched is one.", "The remaining notes are on the crystal's structure and ground state.", "In its magnetic order, a distortion strains the crystal by up to 2.5% and shifts atoms by up to 0.08 Å, which is averaged out in the structure that is given."]}}